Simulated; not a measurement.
{"formula": "KYSiSe4", "space_group": "P2_1", "property": "spin–orbit splittings at the band edges", "method": {"name": "r²SCAN with spin–orbit coupling", "program": "dft", "known_error": "In our tests on 11 semiconductors with no atom heavier than tellurium, r²SCAN's split-off energies were typically 5% under the measured ones (in Carrier and Wei, arXiv:cond-mat/0403409), while its gaps are usually too narrow, and its spin splittings have had only one test against measurement (Sakano et al., arXiv:1205.3005)."}, "notes": ["The bands, and so the gap, were made self-consistent with spin–orbit coupling, with no atom moved.", "Coordinates of k are in the reciprocal axes of the conventional cell.", "The remaining notes are on the crystal's structure and ground state.", "The gap in r²SCAN+rVV10 is typically 20 to 30% too narrow, by our tests."], "values": {"r²SCAN_gap_without_the_coupling_eV": 2.62, "r²SCAN_gap_with_the_coupling_eV": 2.55, "valence_top_at": "near k = (0.02, 0, 0.04)", "conduction_bottom_at": "near k = (0.46, 0, −0.23)", "valence_spin_splitting_meV": 7, "valence_spin_splitting_coefficient_α_eV_Å": 0.11, "conduction_spin_splitting_meV": 3}, "structure": {"cell": {"a": 6.638, "b": 6.911, "c": 8.797, "beta": 108}, "sites": [["K", "2a", 0.245, 0, 0.4382], ["Y", "2a", 0.2679, 0.9886, 0.948], ["Si", "2a", 0.282, 0.5256, 0.1781], ["Se", "2a", 0.0741, 0.5817, 0.9241], ["Se", "2a", 0.0845, 0.526, 0.3438], ["Se", "2a", 0.469, 0.263, 0.7733], ["Se", "2a", 0.4864, 0.2552, 0.2097]], "relaxed_in": "r²SCAN+rVV10", "starting_structure": "a calculated one from the Open Quantum Materials Database"}, "ground_state": {"method": "r²SCAN+rVV10", "program": "dft", "energy_above_hull_meV_per_atom": 0, "magnetic_order": "none"}, "notes_on_the_results": {"notes": ["Without the coupling, neither edge is a threefold level that lies clear of the other bands, so no split-off energy is given.", "Spins at the valence edge: the band's two branches lie 7.5 meV apart. The edge lies 0.043 Å⁻¹ from Γ, where time reversal makes them meet, and 1.1 meV higher than the band there. Near Γ they part by 2αk, with a linear coefficient α of 0.11 eV Å along [3 0 1] and next to nothing across it. The spins keep mostly to one axis, along [2 0 3]. Their component along it makes up 99% of their squared length, with each direction of k weighted by its splitting squared. Rashba's pattern makes up 36% of the spins' squared length, with the same weights.", "Spins at the conduction edge: the band's two branches lie 2.8 meV apart. The edge lies 0.189 Å⁻¹ from the zone-boundary point k = (0.5, 0, 0), where time reversal makes them meet, and 19 meV lower than the band there. That is more than the splitting, so the edge has been moved by something else, and no linear coefficient describes it."]}, "run_times": {"this_property": ["r²SCAN single point, 2 runs (14 atoms): 27 s (24 k-points) and 34 s (96 k-points) on 4 vCPUs (Intel Xeon).", "r²SCAN single point with band energies, 2 runs (14 atoms, 24 k-points): 11 s (bands at 84 k-points) and 11 s (bands at 37 k-points) on 16 vCPUs (AMD EPYC).", "r²SCAN+SOC single point with band energies (14 atoms, 24 k-points, with a search for the band edges over many further k-points): 56 s on 16 vCPUs (AMD EPYC).", "Together these used 25 vCPU-minutes."]}}